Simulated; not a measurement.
{"material": "amorphous SiO₂/largely crystalline HfO₂ with an oxide layer of 50% Dy and 50% Nb", "family": "dipole layers between amorphous silica and largely crystalline hafnia", "design": {"dopant": "Dy", "codopant": "Nb", "share": 50}, "added_cations_1e14_per_cm2": {"Dy": 3.63, "Nb": 3.63}, "method": "Learned potentials made this structure. NEP89 quenched the two films, and PET-MAD relaxed them, and then, with every mass set to 25 u, melted the middle of the stack at 5000 K, held it at 3200 K for 4.5 ps, cooled it to 1400 K in 9 ps and then to 100 K, and relaxed it. r²SCAN in our DFT code at 500 eV (PAW, Γ point, dipole correction) then relaxed it for up to 12 steps, towards 0.12 eV/Å. Atoms tagged 0 stayed where the potentials put them, and those tagged 2 moved as one body. The undoped stacks' and crystalline oxides' values were calculated beforehand in our DFT code, with the same PAW files. A threshold shift is the vacuum step of a blank, which is the same stack with a layer of HfO₂, less this stack's. The learned potential is poor for open 4f shells, so it melted Y in place of Dy, and only the DFT relaxation tells the two apart. There Dy is trivalent, with its 4f electrons held in the core, so their levels are left out of the gap.", "check_against_measurements": "This method missed its check: for six elements, differences between mean shifts were 0.32 V off, where 0.25 was allowed and predicting no change gives 0.44. That supports a large change's direction, and not its size. The other quantities are unchecked. Measured with Dy alone, in other stacks: about −0.25 V from a 1 nm cap, of which an unknown share reached the interface (Van Elshocht et al., Journal of Vacuum Science and Technology B 27, 209, 2009). No measured shift was compared for Nb.", "limits": "There is no silicon channel, gate metal or fixed charge, and the layer was put at the interface by hand. The potentials have no explicit long-range electrostatics. PET-MAD's energies favour large dipoles more than r²SCAN's do, so it probably exaggerates differences between layers. The slab's free faces can set its gap. The melt's height is fixed by an assumed volume for each oxide, which the added thickness mostly repeats.", "note": "This is one small glass. Its step scatters from glass to glass by 0.6 to 1.2 V, depending on the layer, so only the mean of many is a prediction. A state's shares are as our DFT code divides it among the atoms, and another division would give other shares.", "caution": "Some of these results are doubtful; see the notes after them.", "zero_of_the_shifts": "The blank only adds HfO₂ to HfO₂, which should shift nothing, yet its vacuum step lies 0.26 ± 0.05 V from that of the stack with no layer, for an unknown cause. So the zero of these shifts is unsure by about that much, and those from the blank were mostly more negative than the measured ones.", "threshold_shift_of_all_cells_V": {"mean": -0.308, "standard_error": 0.074, "cells": 126, "mean_from_the_stack_with_no_layer": -0.041}, "r2SCAN": {"vacuum_step_hafnia_less_silica_eV": -1.438, "slab_gap_eV": 3.404, "highest_filled_state_shares": {"O": 0.95, "Si": 0.03, "Hf": 0.01, "Dy": 0.01, "Nb": 0.01}, "lowest_empty_state_shares": {"O": 0.34, "Si": 0.0, "Hf": 0.07, "Dy": 0.0, "Nb": 0.59}, "threshold_shift_V": 0.143, "largest_force_left_eV_per_angstrom": 0.071, "dopants": {"Dy": {"effective_coordination_number": 6.39, "oxygen_bond_angstrom": 2.336, "share_of_its_oxygens_on_Si": 0.27, "share_of_its_oxygens_on_Hf": 0.64}, "Nb": {"effective_coordination_number": 4.26, "oxygen_bond_angstrom": 1.892, "share_of_its_oxygens_on_Si": 0.32, "share_of_its_oxygens_on_Hf": 0.47}}, "Si_O_Si_bridges": 43, "oxygens_on_one_Si": 10, "O_O_bonds": 0}, "structure_from_the_learned_potentials": {"cell_angstrom": [10.5, 10.5, 30.0], "elements": "O O Si O O O O Si O O O Si O O O Si O Si Si O O O O O O O Si O Si Si O O O Si O O Si O Si O Si O O O O Si O O Si O Si O O O O Si O O Si O O Si Si O O Si Si O Si Si O O O O Hf O O O O O O O O O Hf Hf O Hf Hf O O Hf O Hf O O O Hf O Hf Hf O O O O O O Hf Hf O O O Hf Hf O O Hf O Hf O O Hf O O O Hf O O O O Hf Hf O Hf O O O Hf O O O O Hf Hf O Dy O O Nb O Nb O O Nb O O O O O O O Nb Dy O Dy O O Dy", "tags": "100010011000011001001011001001101010111110011001111100111000010011110011221211122212221211122112112121212221221112121211222212211112221121112121111111111111111111111111", "positions_angstrom": [[7.183, 7.921, 10.757], [10.329, 9.98, 5.681], [3.38, 1.358, 6.384], [6.757, 5.049, 8.578], [0.961, 10.058, 10.118], [6.169, 8.656, 5.881], [4.841, 9.188, 8.063], [6.843, 9.652, 14.451], [0.263, 8.295, 14.553], [3.032, 5.545, 5.456], [8.821, 7.913, 5.757], [7.364, 7.682, 6.424], [7.902, 3.769, 6.609], [9.137, 9.152, 9.775], [2.677, 1.93, 10.303], [0.332, 0.782, 6.499], [10.494, 8.426, 7.789], [3.99, 2.15, 9.4], [10.331, 9.633, 8.878], [9.469, 2.91, 8.605], [9.24, 4.168, 11.098], [4.723, 3.605, 9.205], [5.352, 5.677, 10.682], [4.956, 9.176, 10.77], [10.488, 4.592, 6.901], [1.016, 7.548, 5.49], [10.186, 3.464, 9.963], [3.54, 8.05, 6.118], [9.413, 3.357, 7.044], [9.608, 8.858, 15.587], [0.208, 2.12, 10.679], [0.295, 0.471, 8.103], [1.698, 0.769, 12.35], [10.304, 8.426, 6.159], [7.146, 5.281, 12.542], [1.853, 0.997, 6.064], [3.15, 5.075, 14.01], [9.774, 10.368, 16.126], [6.1, 8.608, 11.782], [4.45, 5.133, 13.049], [1.389, 1.003, 10.774], [9.912, 2.078, 6.177], [6.963, 6.157, 6.12], [6.806, 3.456, 10.741], [0.805, 4.543, 9.383], [3.625, 4.202, 6.222], [1.872, 6.428, 7.621], [2.066, 6.34, 13.708], [7.671, 8.643, 9.4], [8.136, 8.712, 14.862], [5.93, 4.45, 9.816], [7.87, 2.883, 13.149], [3.558, 1.579, 7.991], [3.666, 2.724, 5.532], [5.06, 1.04, 9.845], [5.319, 10.016, 9.415], [2.401, 3.693, 13.598], [4.324, 0.111, 5.917], [2.386, 6.914, 6.138], [5.187, 4.408, 6.589], [7.48, 7.823, 8.024], [7.839, 3.922, 11.916], [4.714, 9.126, 6.462], [2.556, 3.998, 7.445], [1.937, 6.966, 16.228], [1.03, 6.891, 14.854], [5.64, 5.848, 12.268], [0.324, 1.908, 14.694], [6.7, 4.818, 6.966], [1.29, 4.928, 7.857], [10.479, 5.74, 15.372], [6.916, 10.046, 9.204], [6.416, 5.689, 24.48], [1.166, 8.443, 22.719], [3.102, 3.112, 19.164], [1.158, 5.715, 22.528], [10.184, 4.91, 17.853], [7.342, 4.435, 15.572], [5.412, 9.205, 15.056], [4.67, 8.445, 22.708], [4.669, 0.47, 22.523], [6.417, 0.439, 24.475], [7.252, 0.662, 15.074], [2.914, 5.69, 24.474], [9.919, 9.563, 23.017], [8.165, 1.726, 24.112], [2.946, 4.508, 20.909], [8.165, 6.975, 24.11], [9.979, 8.462, 19.049], [3.319, 1.668, 17.8], [7.828, 2.123, 19.387], [4.666, 1.728, 24.106], [4.665, 3.194, 22.717], [6.373, 3.405, 18.74], [5.167, 2.065, 19.717], [9.916, 8.128, 24.544], [6.511, 9.966, 17.467], [8.331, 0.517, 20.484], [6.414, 8.13, 24.531], [4.6, 5.896, 20.312], [4.666, 6.98, 24.101], [2.096, 4.977, 18.676], [6.414, 2.88, 24.541], [6.272, 7.098, 20.389], [1.162, 3.191, 22.716], [9.913, 5.686, 24.48], [8.172, 8.44, 22.719], [1.144, 0.764, 20.418], [9.912, 4.31, 23.01], [9.913, 2.878, 24.537], [1.204, 7.428, 18.831], [6.43, 4.538, 20.817], [8.08, 5.979, 20.4], [2.913, 4.311, 23.01], [9.977, 9.726, 20.869], [2.92, 8.13, 24.531], [2.867, 8.623, 18.967], [9.92, 0.438, 24.489], [9.658, 3.227, 19.134], [2.952, 7.105, 20.611], [2.914, 2.879, 24.537], [2.919, 9.562, 23.006], [8.172, 0.464, 22.532], [4.667, 5.715, 22.524], [9.895, 4.546, 20.746], [1.164, 1.726, 24.109], [2.921, 0.438, 24.473], [6.437, 10.233, 20.901], [4.7, 9.705, 19.195], [4.405, 7.217, 18.523], [6.292, 8.221, 18.522], [6.416, 4.311, 23.011], [8.163, 3.187, 22.717], [1.163, 6.977, 24.108], [9.905, 1.794, 20.689], [7.918, 4.716, 18.701], [8.164, 5.714, 22.528], [1.267, 5.988, 20.377], [4.678, 4.474, 18.762], [9.937, 7.036, 20.56], [1.162, 0.468, 22.528], [3.389, 9.15, 17.06], [6.423, 9.563, 23.006], [8.097, 0.719, 17.106], [2.843, 9.805, 20.832], [1.101, 1.301, 16.884], [8.181, 7.408, 18.866], [1.672, 3.454, 16.4], [4.572, 0.486, 20.51], [6.422, 7.09, 16.904], [1.882, 1.882, 13.892], [6.734, 9.691, 12.811], [9.52, 2.147, 17.397], [6.908, 2.792, 14.867], [6.6, 2.263, 17.001], [1.14, 10.066, 18.752], [1.103, 2.445, 19.031], [8.712, 10.106, 18.727], [9.643, 7.94, 16.925], [5.202, 2.644, 14.567], [5.542, 7.403, 12.703], [1.32, 5.117, 16.917], [4.603, 0.425, 16.494], [2.761, 0.924, 15.207], [4.327, 7.341, 16.118], [2.939, 1.742, 20.696], [3.643, 5.278, 15.522], [8.414, 5.984, 16.743]]}, "structure_after_r2SCAN": {"cell_angstrom": [10.5, 10.5, 30.0], "elements": "O O Si O O O O Si O O O Si O O O Si O Si Si O O O O O O O Si O Si Si O O O Si O O Si O Si O Si O O O O Si O O Si O Si O O O O Si O O Si O O Si Si O O Si Si O Si Si O O O O Hf O O O O O O O O O Hf Hf O Hf Hf O O Hf O Hf O O O Hf O Hf Hf O O O O O O Hf Hf O O O Hf Hf O O Hf O Hf O O Hf O O O Hf O O O O Hf Hf O Hf O O O Hf O O O O Hf Hf O Dy O O Nb O Nb O O Nb O O O O O O O Nb Dy O Dy O O Dy", "tags": "100010011000011001001011001001101010111110011001111100111000010011110011221211122212221211122112112121212221221112121211222212211112221121112121111111111111111111111111", "positions_angstrom": [[7.192, 7.836, 10.718], [10.329, 9.98, 5.681], [3.38, 1.358, 6.384], [6.757, 5.049, 8.578], [0.996, 10.009, 10.079], [6.169, 8.656, 5.881], [4.841, 9.188, 8.063], [6.986, 9.375, 14.42], [0.381, 7.947, 14.512], [3.032, 5.545, 5.456], [8.821, 7.913, 5.757], [7.364, 7.682, 6.424], [7.902, 3.769, 6.609], [9.143, 9.152, 9.782], [2.691, 1.911, 10.304], [0.332, 0.782, 6.499], [10.494, 8.426, 7.789], [3.999, 2.141, 9.399], [10.331, 9.633, 8.878], [9.469, 2.91, 8.605], [9.277, 4.085, 11.118], [4.723, 3.605, 9.205], [5.377, 5.615, 10.705], [4.982, 9.133, 10.788], [10.488, 4.592, 6.901], [1.016, 7.548, 5.49], [10.219, 3.415, 9.961], [3.54, 8.05, 6.118], [9.413, 3.357, 7.044], [9.736, 8.528, 15.538], [0.236, 2.052, 10.656], [0.295, 0.471, 8.103], [1.768, 0.616, 12.303], [10.304, 8.426, 6.159], [7.228, 5.202, 12.528], [1.853, 0.997, 6.064], [3.282, 4.772, 14.011], [9.934, 10.032, 16.08], [6.121, 8.497, 11.763], [4.612, 4.938, 13.104], [1.425, 0.947, 10.753], [9.912, 2.078, 6.177], [6.963, 6.157, 6.12], [6.834, 3.405, 10.711], [0.822, 4.511, 9.382], [3.625, 4.202, 6.222], [1.872, 6.428, 7.621], [2.178, 5.998, 13.695], [7.686, 8.621, 9.402], [8.274, 8.42, 14.791], [5.954, 4.414, 9.809], [7.845, 2.733, 13.1], [3.558, 1.579, 7.991], [3.666, 2.724, 5.532], [5.054, 1.012, 9.841], [5.325, 9.986, 9.431], [2.601, 3.376, 13.561], [4.324, 0.111, 5.917], [2.386, 6.914, 6.138], [5.187, 4.408, 6.589], [7.48, 7.823, 8.024], [7.87, 3.818, 11.906], [4.714, 9.126, 6.462], [2.556, 3.998, 7.445], [2.062, 6.649, 16.204], [1.147, 6.552, 14.841], [5.709, 5.741, 12.279], [0.47, 1.635, 14.704], [6.7, 4.818, 6.966], [1.29, 4.928, 7.857], [10.613, 5.389, 15.37], [6.921, 10.022, 9.238], [6.6, 5.278, 24.441], [1.35, 8.032, 22.68], [3.269, 2.726, 19.147], [1.342, 5.304, 22.489], [10.373, 4.571, 17.861], [7.442, 4.079, 15.633], [5.572, 8.907, 15.039], [4.854, 8.034, 22.668], [4.853, 0.059, 22.483], [6.6, 0.028, 24.436], [7.418, 0.369, 15.048], [3.098, 5.279, 24.434], [10.103, 9.152, 22.978], [8.348, 1.315, 24.073], [3.133, 4.11, 20.88], [8.349, 6.564, 24.07], [10.147, 8.082, 19.004], [3.465, 1.294, 17.775], [7.989, 1.757, 19.396], [4.85, 1.316, 24.067], [4.849, 2.782, 22.678], [6.546, 3.027, 18.714], [5.331, 1.68, 19.684], [10.1, 7.716, 24.505], [6.7, 9.595, 17.433], [8.502, 0.13, 20.447], [6.598, 7.719, 24.492], [4.768, 5.511, 20.274], [4.85, 6.569, 24.062], [2.272, 4.584, 18.663], [6.598, 2.469, 24.502], [6.438, 6.709, 20.348], [1.346, 2.78, 22.677], [10.097, 5.275, 24.441], [8.356, 8.029, 22.68], [1.312, 0.371, 20.384], [10.095, 3.898, 22.97], [10.097, 2.467, 24.498], [1.373, 7.041, 18.784], [6.608, 4.147, 20.784], [8.247, 5.602, 20.367], [3.096, 3.9, 22.97], [10.152, 9.328, 20.829], [3.103, 7.718, 24.491], [3.031, 8.24, 18.919], [10.103, 0.026, 24.449], [9.835, 2.845, 19.12], [3.122, 6.711, 20.565], [3.097, 2.468, 24.497], [3.103, 9.151, 22.966], [8.356, 0.053, 22.492], [4.851, 5.304, 22.485], [10.09, 4.158, 20.723], [1.348, 1.315, 24.069], [3.104, 0.027, 24.434], [6.609, 9.821, 20.848], [4.864, 9.353, 19.12], [4.573, 6.845, 18.472], [6.465, 7.857, 18.479], [6.6, 3.9, 22.972], [8.346, 2.775, 22.678], [1.347, 6.566, 24.069], [10.079, 1.398, 20.656], [8.095, 4.337, 18.676], [8.347, 5.303, 22.488], [1.428, 5.599, 20.339], [4.851, 4.091, 18.736], [10.107, 6.651, 20.517], [1.345, 0.057, 22.488], [3.566, 8.789, 17.023], [6.606, 9.151, 22.967], [8.262, 0.372, 17.078], [3.028, 9.403, 20.787], [1.259, 0.933, 16.872], [8.346, 7.03, 18.835], [1.826, 3.114, 16.384], [4.739, 0.095, 20.473], [6.599, 6.752, 16.862], [2.029, 1.591, 13.912], [6.831, 9.528, 12.794], [9.685, 1.795, 17.385], [6.994, 2.473, 14.859], [6.745, 1.878, 16.999], [1.314, 9.685, 18.709], [1.274, 2.053, 19.011], [8.906, 9.75, 18.688], [9.765, 7.606, 16.875], [5.279, 2.287, 14.644], [5.56, 7.294, 12.689], [1.505, 4.782, 16.902], [4.756, 0.088, 16.464], [2.886, 0.558, 15.191], [4.506, 7.012, 16.082], [3.109, 1.336, 20.669], [3.734, 4.949, 15.542], [8.59, 5.61, 16.755]]}, "notes_on_the_results": {"known_limit": "Where our DFT code holds a lanthanide's 4f shell in the core, it uses pslibrary's PAW files with an added f projector. That projector was set by agreement with VASP, so a repeat in VASP isn't wholly independent. "}, "run_times": ["melt and quench of 2 cells with the learned potential PET-MAD, 64 runs (168 atoms): 1,987 to 5,715 s each on 4 vCPUs (AMD EPYC, Intel Xeon).", "r²SCAN relaxation in our DFT code, 127 runs (168 atoms): 121 to 622 s each on 16 vCPUs (AMD EPYC, Intel Xeon).", "HSE06 single point in our DFT code, 4 runs (168 atoms): 424 to 1,151 s each on 16 vCPUs (AMD EPYC, Intel Xeon)."]}